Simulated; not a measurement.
{"step": "AlH3Cl* → AlH3* + Cl*", "face": "D0₂₃-ZrAl₃(110)", "about": "Part of a network of reactions for the thermal atomic layer deposition of ZrAl3 on itself. The slab was cut from the crystal at rev-vdW-DF2's lattice (a = 4.007, c = 17.296 Å), and is 8.6 Å thick, with its lowest 57% of atoms held and Al outermost. In rev-vdW-DF2 it had the lowest surface energy of 26 endings of 5 low-index faces that aren't polar, each in its smallest cell, at chemical potentials midway between those of the film's equilibria with its two neighbouring solids. In rev-vdW-DF2's tests of this slab with Cl, CO and an adatom, a finer k-mesh than the energies' moved an energy of adsorption by up to 0.03 eV (1.9%), a wider cell (where the site was the same) by 0.01 eV (0.7%), and more held layers by 0.05 eV (3.6%), where the percentages are of those energies' mean size. The film is taken to be this form of the crystal, though it may grow in another, or be amorphous.", "method": "Plane-wave PAW DFT in our DFT code. rev-vdW-DF2 made the structures and vibrations, from starts that learned potentials proposed, and r²SCAN+rVV10, optB88-vdW and RPBE are single points on those structures. optB88-vdW is close kin to rev-vdW-DF2, so their agreement shows little, and RPBE has no dispersion, so it binds large fragments too weakly. A star marks what is adsorbed. Each fragment is alone in its cell on a clean face, where a film that grows is crowded and rough. Energies are electronic, with no zero-point energy unless they say so. The slab is Al66Zr18, with its lowest 48 atoms held, in a cell of 1.47 nm² by 25 Å, with a dipole correction. Its k-mesh is 2×2 shifted for structures and 3×3 shifted for energies, which are extrapolated from a Gaussian smearing of 0.2 eV. Each energy had a search for lower electronic states. rev-vdW-DF2's also tested for a magnet, and the other methods have spin only where it found one. Wavenumbers are with the slab held still, so by the reduced mass the stretch of a bond to one of its atoms is too low, by up to about half where that atom is much the lighter. Reactants and products are each at their lowest found, and apart, from runs that aren't among those timed here. Atoms count as bonded within 1.22 times the sum of their covalent radii plus 0.1 Å, and hollows of different stacking aren't told apart.", "search": "The learned potential PET-MAD began 18 scans and 40 guesses with the bonds half made, and refined the lowest, which it also tried at 24 other places. Another learned potential climbed from 32 copies of the lowest tops. DFT tried 2 of the lowest paths, and a lower one may exist. Moves between sites and conformers are taken to be faster than the step. One calculator jumped between all these structures, which is the likely cause of any warning on its trajectory's energy.", "known_errors": ["Against 15 barriers of small molecules on Ru, Rh, Ir and NiAl, derived from measurements (three are those of functionals that match molecular beams, one of them RPBE), the mean absolute error was 0.41 eV (46% of the mean size) in rev-vdW-DF2, 0.50 (55%) in r²SCAN+rVV10, 0.35 (39%) in optB88-vdW and 0.16 (18%) in RPBE. On average rev-vdW-DF2 put the 7 from the gas 0.56 eV (77%) too low, the 5 splittings on the surface 0.29 eV (31%) too low and the 3 recombinations 0.28 eV (22%) too high. In rev-vdW-DF2, 29 differences between them of over 0.2 eV (0.87 on average) were 58% off, and 86% had the right sign. So rev-vdW-DF2 missed our pass mark (0.2 eV and 25%, with differences under 50% off and 85% right in sign). RPBE met it. Trends between faces are barely tested. No measured case had a halogen, a precursor or a large ligand, or was on Mo or a silicide.", "In all 26 whole reactions that were checked against tabulated enthalpies (of metal halides, carbonyls and RuO₄), all four methods put the way from the gaseous precursor to the film too far uphill, by a mean 1.6 to 1.9 eV a molecule (47% to 57% of the mean size). Their spread doesn't show this error, and how it's shared among the steps is unknown.", "A random 162 steps were searched again on PET-MAD alone, about three times as hard and from another seed. In rev-vdW-DF2 its top was over 0.1 eV lower (about 14% of a typical barrier) in 24, and that much higher in 11. Only 10 of the lower ones were converged saddles that lead to the products, and those were at most 0.5 eV lower.", "As a test of the program alone, VASP made r²SCAN+rVV10 single points on the same structures for 1099 steps of smaller fragments without spin. Its barriers differed from our DFT code's by a mean 0.004 eV (0.6% of their mean size), and by at most 0.03."], "outcome": "The top is a saddle that was converged on DFT's forces, with a negative curvature along its mode. DFT relaxations from its two sides gave the structures before and after it. Those could stop at 0.05 eV/Å, so either may be a shelf and no true minimum.", "top_above_the_reactants_eV": {"rev-vdW-DF2": 0.15, "r²SCAN+rVV10": 0.21, "optB88-vdW": 0.15, "RPBE": 0.16, "range": "0.06 eV, 36% of their mean size (0.06 eV without RPBE)"}, "reaction_energy_eV": {"rev-vdW-DF2": -0.34, "r²SCAN+rVV10": -0.34, "optB88-vdW": -0.35, "RPBE": -0.37, "range": "0.03 eV, 9% of their mean size (0.01 eV without RPBE)", "signs": "agree"}, "rates": {"about": "By transition-state theory, at kT/h over the highest in free energy of the top and the two sides, with no tunnelling, diffusion or count of equivalent paths. Where two fragments meet, a constant is per site, and is to be multiplied by both coverages. The adsorbate's atoms vibrate harmonically on a rigid slab, with imaginary modes and those under 50 cm⁻¹ raised to that, which understates the entropy of what is loosely bound.", "°C": [200, 300, 400], "forward": {"rev-vdW-DF2_zero_point_change_to_the_top_eV": -0.03, "rev-vdW-DF2_prefactor_over_the_top_at_300_°C_per_s": "4.3e+12", "log10_rate_constant_per_s": {"rev-vdW-DF2": [11.4, 11.6, 11.8], "r²SCAN+rVV10": [10.8, 11.1, 11.4], "optB88-vdW": [11.4, 11.6, 11.8], "RPBE": [11.3, 11.6, 11.8], "range": [0.6, 0.5, 0.4], "range_without_RPBE": [0.6, 0.5, 0.4]}}, "backward": {"rev-vdW-DF2_zero_point_change_to_the_top_eV": -0.04, "rev-vdW-DF2_prefactor_over_the_top_at_300_°C_per_s": "2.0e+12", "log10_rate_constant_per_s": {"rev-vdW-DF2": [7.6, 8.4, 9.0], "r²SCAN+rVV10": [6.9, 7.9, 8.5], "optB88-vdW": [7.4, 8.3, 8.9], "RPBE": [7.1, 8.0, 8.7], "range": [0.7, 0.5, 0.5], "range_without_RPBE": [0.7, 0.5, 0.5]}}}, "in_rev-vdW-DF2": {"apart": {"AlH3Cl*": "Al to 4 Al and 1 Zr; Cl to 1 Al; H to 1 Al (×3)", "AlH3*": "Al to 2 Al and 1 Zr; H to 1 Al (×2)", "Cl*": "Cl to 2 Al"}, "along_the_path": {"before": {"eV_against_the_top_on_the_structures_mesh": -0.15, "parting_Al1–Cl2_Å": 2.37, "bonded": "Al to 4 Al and 1 Zr; Cl to 1 Al; H to 1 Al (×3)"}, "top": {"eV_against_the_top_on_the_structures_mesh": 0.0, "parting_Al1–Cl2_Å": 3.19, "bonded": "Al to 4 Al and 1 Zr; Cl to 1 Al; H to 1 Al (×3)"}, "after": {"eV_against_the_top_on_the_structures_mesh": -0.15, "parting_Al1–Cl2_Å": 3.91, "bonded": "Al to 4 Al and 1 Zr; Cl to 2 Al; H to 1 Al (×3)"}}, "at_the_top": {"bonds_to_the_slab_Å": {"Al1–Al(s)": [2.67, 2.75, 2.8, 3.04], "Al1–Zr(s)": [2.79], "Cl2–Al(s)": [2.25], "H3–Al(s)": [1.8], "H4–Al(s)": [1.9], "H5–Al(s)": [1.93]}, "own_bonds_Å": {"Al1–H3": 1.75, "Al1–H4": 1.75, "Al1–H5": 1.76}, "bader_charge_e": -1.92, "bader_charges_e": {"Al1": 1.34, "Cl2": -0.83, "H3": -0.84, "H4": -0.8, "H5": -0.79}, "work_function_eV": {"clean": 4.21, "with_it": 4.53}, "d_band_centre_of_the_bonded_atoms_when_clean_eV": 1.24, "largest_move_of_a_slab_atom_Å": 0.21, "wavenumbers_cm-1": "60i 70 183 216 238 259 527 558 609 661 784 1126 1219 1257 1282", "structure_Å": "Al1 0.00 0.00 1.15; Cl2 0.16 3.03 2.14; H3 0.10 -1.72 1.49; H4 1.68 0.14 1.59; H5 -1.60 0.30 1.81; Zr(s) -0.14 0.37 -1.61; Al(s) -0.60 2.76 0.04; Al(s) -2.51 0.74 0.17; Al(s) 2.42 -0.10 -0.15; Al(s) 0.40 -2.26 -0.21"}}, "run_times": ["a search for a fragment's poses with the learned potential PET-MAD (89 atoms): 248 s on 16 vCPUs (AMD EPYC).", "a search for a step's saddles with the learned potential PET-MAD (89 atoms): 999 s on 16 vCPUs (Intel Xeon).", "rev-vdW-DF2 search for a saddle and its ends in our DFT code, with the learned potential PET-MAD choosing the steps (89 atoms): 450 s on 16 vCPUs (Intel Xeon).", "rev-vdW-DF2 relaxation of a slab in our DFT code (84 atoms): 34 s on 16 vCPUs (Intel Xeon).", "rev-vdW-DF2 single point on a slab in our DFT code, with a search for lower electronic states, 3 runs (84 to 89 atoms): 63 to 759 s each on 16 vCPUs (AMD EPYC, Intel Xeon).", "r²SCAN+rVV10 single point on a slab in our DFT code, with a search for lower electronic states, 2 runs (84 to 89 atoms): 99 to 105 s each on 16 vCPUs (AMD EPYC).", "optB88-vdW single point on a slab in our DFT code, with a search for lower electronic states, 2 runs (84 to 89 atoms): 54 to 56 s each on 16 vCPUs (AMD EPYC).", "RPBE single point on a slab in our DFT code, with a search for lower electronic states, 2 runs (84 to 89 atoms): 31 to 40 s each on 16 vCPUs (AMD EPYC, Intel Xeon).", "searches for saddles and their ends with a learned potential, and not DFT (89 atoms): 25 s on one shared H100.", "rev-vdW-DF2 force constants of an adsorbate by finite differences in our DFT code (89 atoms): 392 s on 16 vCPUs (AMD EPYC)."]}